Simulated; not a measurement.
{"formula": "Na2MoO3(SeO3)", "space_group": "P2_13", "property": "dielectric response", "method": {"name": "r²SCAN perturbation theory, at 0 K", "program": "dft", "known_error": "In our tests against measurements, in r²SCAN, electronic permittivities under 5, in transition metals' compounds, were typically 10% off (4 crystals), and static ones under 20 were 4% off (85, mostly measured at room temperature)."}, "notes": ["The indices and the reflectance, at normal incidence, hold well below the gap and above the vibrations, and the polarisability is by Clausius and Mossotti's relation.", "Tensors have x along a and y in the plane of a and b, and a Born tensor is that of the atom at its site's listed position, with a row for each direction of the field. An element's sites are numbered in the structure's order.", "The listed frequencies are harmonic, at Γ and transverse, with each degenerate set given once. Stability away from Γ wasn't calculated.", "The static permittivity is for a cell that keeps its shape, so it leaves out any part from a piezoelectric strain.", "The remaining notes are on the crystal's structure and ground state.", "In a wide-gap oxide of Ti, V, Nb, Ta, Mo or W, the gap in r²SCAN is typically 0 to 15% below the measured edge of absorption, by our tests."], "structure": {"cell": {"a": 8.339}, "sites": [["Na", "4a", 0.2523, 0.2523, 0.2523], ["Na", "4a", 0.467, 0.467, 0.467], ["Mo", "4a", 0.008, 0.008, 0.008], ["Se", "4a", 0.6732, 0.6732, 0.6732], ["O", "12b", 0.0046, 0.2558, 0.0999], ["O", "12b", 0.0136, 0.5778, 0.6893]], "relaxed_in": "r²SCAN", "starting_structure": "a measured one from the Crystallography Open Database"}, "values": {"static_permittivity": 8.74, "electronic_permittivity": 3.11, "ionic_permittivity": 5.62, "refractive_index": 1.76, "principal_refractive_indices": [1.764, 1.764, 1.764], "birefringence": 0.0, "reflectance_below_the_gap": 0.076, "electronic_polarisability_Å3_per_formula_unit": 14.3, "static_permittivity_tensor": [[8.74, 0, 0], [0, 8.74, 0], [0, 0, 8.74]], "electronic_permittivity_tensor": [[3.11, 0, 0], [0, 3.11, 0], [0, 0, 3.11]], "born_charges_e": [{"site": "Na1", "mean": 1.18, "tensor": [[1.18, -0.09, -0.04], [-0.04, 1.18, -0.09], [-0.09, -0.04, 1.18]]}, {"site": "Na2", "mean": 1.25, "tensor": [[1.25, 0, 0.08], [0.08, 1.25, 0], [0, 0.08, 1.25]]}, {"site": "Mo", "mean": 4.73, "tensor": [[4.73, -0.97, -0.6], [-0.6, 4.73, -0.97], [-0.97, -0.6, 4.73]]}, {"site": "Se", "mean": 2.7, "tensor": [[2.7, -0.81, -1.02], [-1.02, 2.7, -0.81], [-0.81, -1.02, 2.7]]}, {"site": "O1", "mean": -1.71, "tensor": [[-1.82, 0.78, 0.49], [1.18, -2.27, -0.81], [0.2, -0.43, -1.03]]}, {"site": "O2", "mean": -1.58, "tensor": [[-0.97, -0.04, -0.1], [0, -1.14, -0.78], [-0.11, -0.76, -2.64]]}], "infrared_active_frequencies_cm-1": [82, 94, 115, 122, 130, 136, 147, 151, 172, 172, 195, 210, 222, 261, 269, 277, 319, 352, 357, 377, 465, 488, 521, 689, 752, 804, 842, 880, 917], "permittivity_that_each_adds": [0.06, 0.12, 0.48, 0.34, 0.0, 0.27, 0.16, 1.29, 0.05, 0.45, 0.27, 0.05, 0.46, 0.08, 0.24, 0.0, 0.05, 0.1, 0.0, 0.13, 0.02, 0.09, 0.1, 0.54, 0.02, 0.02, 0.2, 0.0, 0.02], "other_optical_frequencies_cm-1": [78, 80, 93, 122, 128, 142, 175, 203, 203, 241, 298, 311, 339, 375, 461, 530, 692, 821, 836, 919], "highest_polar_longitudinal_frequency_cm-1": 925}, "ground_state": {"method": "r²SCAN", "program": "dft", "energy_above_hull_meV_per_atom": 0, "magnetic_order": "none"}, "notes_on_the_results": {"notes": ["Of the 5.62 that the ions add to the mean permittivity, 1.29 comes from the vibration at 151 cm⁻¹ (kinetic energy 39% O, 34% Na and 24% Se), 0.54 from that at 689 cm⁻¹ (85% O and 15% Se) and 0.48 from that at 115 cm⁻¹ (39% O, 30% Mo and 23% Na). The lowest vibration that adds 0.1 or more is at 94 cm⁻¹ (49% O, 22% Na and 20% Se), and adds 0.12. The polar vibrations' mean frequency, weighted by what each adds and taken over inverse squares, is 169 cm⁻¹.", "The lowest optical vibration's kinetic energy is 45% Mo, 32% O and 17% Se, and the highest one's 95% O."]}, "run_times": {"this_property": ["r²SCAN DFPT Γ-point phonons, permittivity and Born charges with their ground state (40 atoms, 3×3×3 k-mesh): 34 min on 16 vCPUs (Intel Xeon)."]}}